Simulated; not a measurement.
{"property": "capture of carriers at a defect's level", "host": "β-Ga₂O₃", "formula": "Ga2O3", "space_group": "C2/m", "defect": "Li on a site of Ga next to Zn on a site of Ga", "symbol": "Li_Ga–Zn_Ga", "level": "(-2/-3)", "lies_on": "site 1 of Ga's 2 kinds (4 O at a mean 1.84 Å in the crystal) and site 2 of Ga's 2 kinds (6 O at a mean 2.00 Å in the crystal)", "method": "Every value is calculated by DFT, and not measured, in our plane-wave PAW DFT code. Each is under its method's name: the screened hybrid HSE06; DD-r²SCAN, which is r²SCAN with a share of 1/ε∞ = 0.265 of unscreened exact exchange; the middle-range hybrid HISS; or plain r²SCAN, whose gap is too narrow. The cell has 170 sites, on r²SCAN's lattice, with one mean-value k-point and smooth cutoffs centred on 510 eV (HSE06 and HISS) and 540 eV (DD-r²SCAN and r²SCAN). Each charge's start came from a search of many sites, shapes and spins in r²SCAN and HSE06, on an earlier build. HSE06 relaxed those starts. To find two states that a downhill path joins, one charge's structure is then given the other charge and relaxed. Each method relaxed both states at those spins, and followed each along the line through the minima, with closed shells kept unpolarised. Lower electronic states were searched for at both minima's structures, and not at the other points. The points take a looser SCF tolerance than the default, which moved a test's energy by under 0.2 meV. Where the carrier leaves its orbital on the defect, the difference of the two curves is extended as a straight line. Levels have Kumagai and Oba's correction (Phys. Rev. B 89, 195205), and count from that method's own band edges. The ions beyond the cell are added, as a second vibration that a point charge displaces, to the relaxation energies, Huang–Rhys factors, light, barriers and cross-sections. Cross-sections follow Alkauskas, Yan and Van de Walle (Phys. Rev. B 90, 075202), on each method's anharmonic curves. All take HSE06's electron–phonon coupling with the bands within 26 meV of the edge, uncorrected for the cell's charge, and a point charge's Sommerfeld factor at HSE06's harmonic mean mass. That analysis is by our own code. There is no spin–orbit coupling, dispersion term, vibrational entropy or narrowing of the gap by vibrations.", "lab_check": {"result": "This kind missed most of the marks that were set before it was compared with measurements. Only its levels passed. The figures are HSE06's, mostly for Si, Ge and GaN, and no gate oxide or silicon nitride was checked.", "levels": "Passed in HSE06 and DD-r²SCAN, and missed in the other two. 55 of 57 were found, and missed by 0.13 eV on average (10% of the gap), and by up to 0.67. DD-r²SCAN's missed by 0.13, HISS's by 0.18 and r²SCAN's by 0.28. Differences within a host missed by 0.14 eV, which is 90% of their mean size, though those over 0.2 eV had the right sign in 93% of pairs. The only three in oxides (Ga₂O₃ and ZnO) were all about 0.4 eV too shallow (34 to 71% of their depth). HSE06's gaps of GaN and AlN are 8% too narrow, and the other hybrids' 5 to 16% too wide. Oxides' gaps may be further off.", "relaxation_energies": "Missed. 20 were too large by 0.17 eV on average (53% of the measured mean), as an offset and not a factor, and the other hybrids' were larger still. In GaN about 0.07 eV of that comes from how the measured ones are defined. Changes within a host were good to 28%, and those over 0.1 eV had the right sign in 96% of pairs. Ten phonon energies were 37% too low, largely as they leave out the ions beyond the cell.", "light": "Missed. All 16 energies were too low, by 0.45 eV on average (17%; DD-r²SCAN's missed by 12% and HISS's by 11%) and by up to 1.3 in ZnO, though changes over 0.2 eV within a host all had the right sign. Ten widths in GaN were within 11% on average, but their order was unreliable.", "cross_sections": "Missed badly. 30 of 44 got a value. The 16 that release under three times their relaxation energy were off by a median factor of 10, and by up to 10⁵. The other 14 were off by a median factor of about 6,000, and by up to 10¹⁰ or more, nearly all too low, as were all 7 at attractive centres.", "barriers": "Missed. The cross-sections' own had a value for only 11, which missed by 0.02 eV on average, or as much as their size. Of the 16 classical barriers on the curves, 8 were under 0.1 eV, and the rest were 0.12 to 2.3 eV. So a high barrier or a small cross-section here doesn't show that the real capture is slow."}, "known_error": "A random sample, of 69 levels of 25 defects, was repeated in HSE06 in a cell about twice as large, at one k-point. In gaps over 2 eV the levels moved by 0.3% of the gap on average, the relaxation energies by 1.5% of their mean and the barriers by 5% of theirs. In narrower gaps those were 1.3%, 7% and 27%, the last mostly in a few cases. Cross-sections typically moved under twofold, but at worst by over 10⁵ (in Ge). By the later, fuller set of those repeats, about one in nine distances between the minima, and one in seven Huang–Rhys factors, moved by 10% or more. Searching 26 crossings in all coordinates changed their barriers by about 20% of their mean, and lowered 5 by over 0.1 eV. In a small cell, VASP's HSE06 repeated 172 sums of the two relaxation energies to 0.3% of their mean in the wider gaps, and to 0.5% in the narrower. In one more it ended in another electronic state, and was 55% higher. A barrier that rests on an extended curve is rough. Searching 61 defects again, with three times the random moves, found a lower state at 7 of their 183 stable charges (4%).", "definitions": "Q is the mass-weighted distance along the straight line from the higher charge's minimum (x = 0) to the lower's (x = 1). A charge's relaxation energy is its energy at the other's structure above its own minimum. Its phonon energy is from the cell's curvature along Q about that minimum, and its Huang–Rhys factor counts the phonons in its relaxation. A barrier on the curves is the least classical energy at which the two states meet, with the carrier at its band's edge. Tunnelling or a crossing off the line can make a real activation energy far lower, and a repulsive centre's field adds to it. Marcus's is (released − λ)²/4λ, for the mean relaxation energy λ, where the two are within twofold. A capture is inverted if it releases more than the final charge's relaxation energy. Light's energies are vertical ones, between the level and that band's edge. They're given where they lie in the gap and both charges keep the carrier on the defect, and don't show that it glows. A width is at half height, for a Gaussian. It takes one vibration along the line for all those in the cell, and so is narrower than they would give wherever soft and stiff ones both take part. A cross-section is for direct capture by many phonons alone, into one final structure, and is the coefficient over √(3kT/m), with the density-of-states mass. It leaves out capture through excited or hydrogen-like states, other vibrations, Auger capture and light, so a real one can be far larger. The carrier is taken to be in its band, though many oxides trap holes by themselves. A host's atom between the sites, with an empty site beside it, has sometimes just swung aside by about 1 Å, with its bonds whole. A small v is a vacancy.", "notes_with_values_in_HSE06_unless_they_name_another_method": ["In this host HSE06 traps a hole with no defect, about 0.24 eV from its band's edge. So a defect binds one only by as much as its level is deeper than that.", "Some of these results are doubtful; see the notes after them."], "band_gap_eV": {"HSE06": 4.21, "DD-r²SCAN": 5.54, "HISS": 5.39, "r²SCAN": 3.02}, "level_above_valence_band_eV": {"HSE06": 2.4, "DD-r²SCAN": 3.24, "HISS": 3.06, "r²SCAN": 1.64}, "distance_between_the_minima_u½Å": {"HSE06": 2.16, "DD-r²SCAN": 2.25, "HISS": 2.28, "r²SCAN": 1.81}, "longest_move_of_an_atom_Å": {"HSE06": 0.18, "DD-r²SCAN": 0.17, "HISS": 0.17, "r²SCAN": 0.18}, "part_of_each_relaxation_energy_from_ions_beyond_the_cell_eV": 0.3, "states": [{"charge": -2, "net_spin_μB": 1, "structure_in_HSE06": "One Zn lies on a 4-fold site of Ga, with 4 O at 1.90 to 1.98 Å. One Li lies on a 6-fold site of Ga, with 6 O at 1.99 to 2.28 Å. Those two atoms are 3.53 Å apart.", "relaxation_energy_eV": {"HSE06": 1.02, "DD-r²SCAN": 1.16, "HISS": 1.21, "r²SCAN": 0.71}, "phonon_energy_meV": {"HSE06": 36, "DD-r²SCAN": 37, "HISS": 37, "r²SCAN": 35}, "Huang_Rhys_factor": {"HSE06": 24.0, "DD-r²SCAN": 27.0, "HISS": 28.0, "r²SCAN": 16.0}}, {"charge": -3, "net_spin_μB": 0, "structure_in_HSE06": "One Zn lies on a 4-fold site of Ga, with 4 O at 1.87 to 2.00 Å. One Li lies on a 6-fold site of Ga, with 6 O at 1.89 to 2.32 Å. Those two atoms are 3.27 Å apart.", "relaxation_energy_eV": {"HSE06": 1.18, "DD-r²SCAN": 1.27, "HISS": 1.31, "r²SCAN": 0.95}, "phonon_energy_meV": {"HSE06": 41, "DD-r²SCAN": 42, "HISS": 42, "r²SCAN": 42}, "Huang_Rhys_factor": {"HSE06": 25.0, "DD-r²SCAN": 27.0, "HISS": 28.0, "r²SCAN": 19.0}}], "electron_capture": {"reaction": "Li_Ga–Zn_Ga(-2) + e⁻ → Li_Ga–Zn_Ga(-3)", "centre": "repulsive", "energy_released_eV": {"HSE06": 1.81, "DD-r²SCAN": 2.3, "HISS": 2.33, "r²SCAN": 1.38}, "barrier_on_the_curves_eV": {"HSE06": 0.07, "r²SCAN": 0.04}, "Marcus's_barrier_eV": {"HSE06": 0.11, "DD-r²SCAN": 0.24, "HISS": 0.23, "r²SCAN": 0.09}, "emitted_light_eV": {"HSE06": 0.62, "DD-r²SCAN": 1.03, "HISS": 1.02, "r²SCAN": 0.43}, "its_width_at_0_K_eV": {"DD-r²SCAN": 0.59, "HISS": 0.6}, "absorbed_light_that_frees_the_carrier_eV": {"HSE06": 2.83, "DD-r²SCAN": 3.46, "HISS": 3.54, "r²SCAN": 2.09}, "direct_multiphonon_cross_section_at_300_K_cm²": {"HSE06": 1.6e-21, "DD-r²SCAN": 8.2e-23, "HISS": 1.1e-22, "r²SCAN": 2.8e-21}, "its_range_among_the_hybrids_in_decades": 1.3, "in_HSE06": {"coupling_eV_per_u½Å": 0.0012, "coupling_taken_at": "Li_Ga–Zn_Ga(-3)", "Sommerfeld_factor_at_300_K": 0.0013, "coefficient_at_300_K_cm³_per_s": 3.5e-14, "cross_section_cm²": {"150 K": 1.3e-22, "450 K": 5.6e-21}, "its_activation_energy_near_300_K_eV": 0.09}}, "hole_capture": {"reaction": "Li_Ga–Zn_Ga(-3) + h⁺ → Li_Ga–Zn_Ga(-2)", "centre": "attractive", "energy_released_eV": {"HSE06": 2.4, "DD-r²SCAN": 3.24, "HISS": 3.06, "r²SCAN": 1.64}, "barrier_rests_on_an_extended_curve_in": "HSE06, DD-r²SCAN and HISS", "Marcus's_barrier_eV": {"HSE06": 0.38, "DD-r²SCAN": 0.84, "HISS": 0.64, "r²SCAN": 0.2}, "emitted_light_eV": {"HSE06": 1.38, "DD-r²SCAN": 2.08, "HISS": 1.85, "r²SCAN": 0.93}, "its_width_at_0_K_eV": {"HSE06": 0.5, "DD-r²SCAN": 0.55, "HISS": 0.56, "r²SCAN": 0.43}, "absorbed_light_that_frees_the_carrier_eV": {"HSE06": 3.58, "DD-r²SCAN": 4.51, "HISS": 4.37, "r²SCAN": 2.59}, "doubts_on_the_cross_section": "An attractive centre often captures much faster through its hydrogen-like states.", "direct_multiphonon_cross_section_at_300_K_cm²": {"HSE06": 8.3e-19, "DD-r²SCAN": 5.7e-23, "HISS": 9.8e-21, "r²SCAN": 1e-16}, "its_range_among_the_hybrids_in_decades": 4.2, "in_HSE06": {"coupling_eV_per_u½Å": 0.014, "coupling_taken_at": "Li_Ga–Zn_Ga(-2)", "Sommerfeld_factor_at_300_K": 84.0, "coefficient_at_300_K_cm³_per_s": 5e-12, "cross_section_cm²": {"150 K": 4.8e-19, "450 K": 2.7e-18}, "its_activation_energy_near_300_K_eV": 0.05}}, "agreement_between_methods": {"the_level_lies": {"in the gap's upper half": "HSE06, DD-r²SCAN, HISS and r²SCAN"}, "the_lower_barrier_on_the_curves_is": {"the electron's": "HSE06, DD-r²SCAN, HISS and r²SCAN"}, "the_electron's_capture_is": {"inverted": "HSE06, DD-r²SCAN, HISS and r²SCAN"}, "the_hole's_capture_is": {"inverted": "HSE06, DD-r²SCAN, HISS and r²SCAN"}, "range_of_λ_among_the_hybrids_as_percent_of_its_mean": 13}, "atoms_in_HSE06": {"orbital_that_takes_the_carrier": "By Löwdin's projections at x = 0.5 and one k-point, which can make like atoms differ, it has 76% on O4 (mostly p) and 6% on O10 (mostly p), and 1% on the half of the atoms that is furthest from the defect.", "bonds_and_near_distances_that_change_most_Å_from_-2_to_-3": ["O4–Li1 2.073 → 1.887", "O7–Li1 2.006 → 2.133", "O4–Ga1 1.870 → 1.753", "O4–Zn1 1.976 → 1.866", "O3–Zn1 1.945 → 2.003", "O11–Ga1 1.850 → 1.906"], "columns": "atom | place at x = 0, in Å from the defect's middle | move to x = 1, in Å | moments at x = 0 and 1, in μB | Bader charges likewise", "nearest_atoms": ["Zn1 | 1.56 0.78 0.29 | -0.10 -0.09 -0.02 | 0.02 0.00 | 1.34 1.32", "Li1 | -1.56 -0.78 -0.29 | 0.14 -0.01 0.03 | 0.00 0.00 | 0.90 0.90", "O1 | 2.01 0.73 2.13 | 0.02 0.01 -0.01 | 0.01 0.00 | -1.33 -1.34", "O2 | 0.47 2.32 -0.04 | -0.01 0.00 0.00 | 0.00 0.00 | -1.34 -1.34", "O3 | 2.92 0.74 -1.10 | 0.00 0.01 0.00 | 0.00 0.00 | -1.34 -1.34", "O4 | 0.50 -0.85 -0.06 | -0.05 -0.01 0.04 | 0.81 0.00 | -0.78 -1.35", "O5 | -1.87 0.82 0.85 | -0.05 0.02 0.01 | 0.01 0.00 | -1.36 -1.36", "O6 | -1.85 -2.40 0.86 | -0.08 -0.03 0.02 | 0.01 0.00 | -1.36 -1.36", "O7 | -3.37 -0.79 -1.14 | 0.02 0.00 -0.01 | 0.00 0.00 | -1.36 -1.36", "O8 | -1.26 0.87 -1.81 | 0.01 0.02 -0.02 | 0.00 0.00 | -1.35 -1.35", "O9 | -1.26 -2.46 -1.80 | 0.00 -0.02 -0.01 | 0.00 0.00 | -1.35 -1.35", "Ga1 | 1.56 -2.36 0.29 | -0.09 0.09 -0.01 | 0.01 0.00 | 1.96 1.94", "O10 | 1.06 -0.78 -2.62 | 0.04 0.01 -0.18 | 0.07 0.00 | -1.31 -1.34", "O11 | 2.86 -2.32 -1.03 | 0.00 -0.01 0.00 | 0.00 0.00 | -1.35 -1.35"]}, "curves_in_HSE06": {"columns": "x | Q in u½Å | the cell's energy in eV above its own minimum, of Li_Ga–Zn_Ga(-2) | of Li_Ga–Zn_Ga(-3). Brackets mark a point that the curve leaves out, as one charge's electrons are changing their state there or before it, and a dash one that wasn't obtained.", "points": ["-1.88 | -4.06 | 2.601 | (6.304)", "-1.38 | -2.98 | 1.400 | 4.556", "-0.90 | -1.95 | 0.599 | 3.030", "-0.43 | -0.94 | 0.140 | 1.779", "0.00 | 0.00 | 0.000 | 0.887", "0.25 | 0.54 | 0.046 | 0.507", "0.50 | 1.08 | 0.183 | 0.229", "0.75 | 1.62 | 0.411 | 0.058", "1.00 | 2.16 | 0.722 | 0.000", "1.39 | 3.00 | 1.341 | 0.148", "1.78 | 3.84 | (2.057) | 0.614", "2.16 | 4.66 | – | 1.417", "2.55 | 5.50 | – | 2.621"]}, "host_crystal": {"primitive_cell_Å": ["0.0000 3.0398 0.0000", "-1.3888 0.0000 5.6410", "6.1283 -1.5199 0.0022"], "supercell_matrix": [[-2, -2, -1], [-4, 1, 0], [1, -1, -2]], "nearest_image_Å": 12.6, "means_over_directions_in_r²SCAN": {"optical_permittivity": 3.78, "static_permittivity": 11.0, "mean_longitudinal_optical_phonon_meV": 80}, "masses_of_one_band_and_valley_in_HSE06": {"electron": {"density_of_states": 0.27, "harmonic_mean": 0.27}, "hole": {"density_of_states": 3.7, "harmonic_mean": 3.6}}}, "notes_on_the_results": {"notes_with_values_in_HSE06_unless_they_name_another_method": ["This Li_Ga–Zn_Ga(-3) lies 0.11 eV above the lowest that was found at that charge, and so is metastable. The level between the two charges' lowest states is at 2.29 eV from the valence band's edge.", "In the search for starts this pair at -2 and -3 lay above its separated parts at every Fermi level, so there it isn't bound, and would last only while they can't move."]}, "run_times": ["HSE06 relaxation and search for lower electronic states in our DFT code, 4 runs (170 atoms): 27 to 40 s each on one H100.", "HSE06 in our DFT code: both charges' relaxations, the points of both curves, and the searches for lower electronic states (170 atoms): 204 s on one H100.", "HSE06 relaxation of the perfect supercell, and band edges in the primitive cell, in our DFT code (170 atoms): 19 s on one H200.", "HSE06 electron–phonon couplings with the band edges in our DFT code (170 atoms): 188 s on one H100.", "DD-r²SCAN in our DFT code: both charges' relaxations, the points of both curves, and the searches for lower electronic states (170 atoms): 309 s on one H100.", "DD-r²SCAN relaxation of the perfect supercell, and band edges in the primitive cell, in our DFT code (170 atoms): 17 s on one H200.", "HISS in our DFT code: both charges' relaxations, the points of both curves, and the searches for lower electronic states (170 atoms): 288 s on one H100.", "HISS relaxation of the perfect supercell, and band edges in the primitive cell, in our DFT code (170 atoms): 51 s on one H200.", "r²SCAN in our DFT code: both charges' relaxations, the points of both curves, and the searches for lower electronic states (170 atoms): 958 s on 32 vCPUs (Intel Xeon 6975P-C).", "r²SCAN relaxation of the perfect supercell, and band edges in the primitive cell, in our DFT code (170 atoms): 20 s on 32 vCPUs (AMD EPYC)."]}